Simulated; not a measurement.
{"formula": "FrMoBr6", "space_group": "C2/c", "property": "magnetic ordering temperature, exchange couplings and magnons", "method": {"name": "r²SCAN+U+rVV10 (U = 2.7 eV on Mo) fit to collinear orders' energies, with a classical Monte Carlo", "program": "The DFT code and UppASD 6.0.2", "known_error": "On oxides and fluorides with a U it was mostly too low, and came within a quarter of the measured ordering temperature for 7 of 9 in our first test but only 1 of 11 in a second, where it gave 0.1 to 2 times the measured one, and it was far too high for a ferromagnetic iodide."}, "notes": ["These values belong to the calculated collinear order, which may well not be the real one, and another order would have others.", "The couplings are from the energies of collinear orders, with the relaxed crystal held. 13 runs were made, in cells of up to 32 atoms. The k-meshes have 20 to 50 points.", "The Curie–Weiss temperature is much rougher than an ordering temperature, and can have the wrong sign where couplings compete.", "A coupling's neighbours are the number of such pairs that an atom of its first site has, on average.", "With the same couplings, quantum spins S would have mean-field and Curie–Weiss temperatures (S + 1)/S times as large as these classical ones.", "With a U the couplings and magnons may still be too strong. Classical spins order too low, which can hide that in the temperature.", "The values leave out spin–orbit coupling.", "The remaining notes are on the crystal's structure and ground state.", "Nearly all the compounds of Fr from which the hull is built are copies of like elements' compounds, so a missing competing phase is likelier than usual.", "r²SCAN+U+rVV10 can choose the wrong magnetic order, or give one to a crystal that really has none."], "caution": "Some of these results are doubtful; see the notes after them.", "values": {"curie_temperature_K": 16, "mean_field_temperature_K": 22, "curie_weiss_temperature_K": 22, "model_keeps_the_order": true, "magnon_bandwidth_meV": 21, "spin_wave_stiffness_meV_Å2": 82, "exchange_stiffness_pJ_per_m": 0.13, "mean_spins_with_what_they_induce_μB": {"Mo": 1.0}, "chief_couplings": [{"pair": "Mo–Mo", "distance_Å": 6.53, "neighbours": 2, "J_meV": 1.34}, {"pair": "Mo–Mo", "distance_Å": 7.07, "neighbours": 2, "J_meV": 1.01}, {"pair": "Mo–Mo", "distance_Å": 7.23, "neighbours": 4, "J_meV": 0.21}, {"pair": "Mo–Mo", "distance_Å": 8.07, "neighbours": 2, "J_meV": 0.14}]}, "structure": {"cell": {"a": 12.551, "b": 6.532, "c": 12.903, "beta": 101.35}, "sites": [["Fr", "4e", 0, 0.0987, 0.25], ["Mo", "4c", 0.25, 0.25, 0], ["Br", "8f", 0.0767, 0.3976, 0.8981], ["Br", "8f", 0.1502, 0.0666, 0.5376], ["Br", "8f", 0.2127, 0.4174, 0.1653]], "relaxed_in": "r²SCAN+U+rVV10 (U = 2.7 eV on Mo)", "starting_structure": "a guess, made by putting other elements into another crystal's structure, with its cell estimated from like compounds, by learned potentials and a fit to DFT's volumes"}, "ground_state": {"method": "r²SCAN+U+rVV10", "program": "dft", "energy_above_hull_meV_per_atom": 89, "magnetic_order": "ferromagnetic", "kind_of_order_is_decided_in_this_method": false}, "notes_on_the_results": {"notes": ["They are fitted to E = −Σ J e·e over pairs of unit vectors, so a positive J favours parallel spins. There are 5 couplings, out to 8.1 Å, which take in those of longer bonds. Of the couplings, 1 is too small to tell from none, and taken as none. The fit misses the energies by 0.12 meV per spin, where those energies span 4.3 meV per spin. So large a misfit could hide weak couplings that matter, so the results are rough.", "All of one atom's couplings add up to: Mo +5.80 meV.", "In the model this order is stable against every small turn, so no spiral, canting or other order lies lower.", "The magnons are from linear spin-wave theory without anisotropy. Their stiffness is the geometric mean of three principal values that run from 44 to 140 meV Å².", "The remaining notes are on the crystal's structure and ground state.", "The magnetic order is undecided, since the lowest states are too close to rank with confidence.", "The gap depends on the order: in r²SCAN+U+rVV10 and on the same k-points, another state, with opposed spins and no net moment, has a gap that is 0.13 eV wider.", "The gap in r²SCAN+U+rVV10 may be too narrow, but a U on Mo or W can also open a gap in a crystal that is really a metal."]}, "run_times": {"this_property": ["r²SCAN+U+rVV10 single point, 13 runs (spin-polarised): from 42 s (16 atoms, 50 k-points) to 3.8 min (32 atoms, 24 k-points) on 16 vCPUs, summing to 27 min.", "UppASD, classical Heisenberg Monte Carlo temperature scan with the model's ground state and spin waves (2 spins and 10 couplings per cell, supercells of some thousands of spins): 16 s on 16 vCPUs (AMD EPYC).", "Together these used 7.4 vCPU-hours."]}}